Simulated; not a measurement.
{"material": "amorphous In₆₅Zn₁₈Ga₁₁Si₆ oxide", "nominal_atomic_percent": {"Ga": 4.51, "In": 26.64, "O": 59.02, "Si": 2.46, "Zn": 7.38}, "how_its_cells_were_made": "The learned potential PET-MAD-S 1.6 cooled 6 melts of about 100 atoms (starting temperature 3100 to 3600 K) at 68 to 78 K/ps, with its pressure corrected to DFT's, to 45% of their starting temperature, and then to 300 K in a few ps. VASP, in r²SCAN+rVV10 without spin, then relaxed each glass's atoms and volume at 0 K. Springs kept the hot anions from pairing. So fast a quench leaves more disorder than a real glass has, and the composition may really crystallise or unmix.", "cell": "Number 2 of 6. One cell's values scatter about the glass's.", "atoms_in_the_cell": {"Ga": 4, "In": 26, "O": 59, "Si": 3, "Zn": 8}, "structure": {"method": "A learned potential's quench, last relaxed in r²SCAN+rVV10 by our DFT code.", "cubic_cell_side_angstrom": 10.789, "positions_angstrom": {"Ga": [[4.64, 2.97, 2.86], [7.21, 4.88, 8.76], [1.48, 7.59, 7.53], [5.97, 1.62, 8.9]], "In": [[6.02, 7.96, 9.56], [0.81, 1.77, 4.63], [3.04, 2.33, 9.0], [7.52, 4.76, 3.95], [5.53, 8.85, 4.07], [8.41, 7.46, 6.77], [3.57, 0.92, 5.93], [1.2, 7.02, 1.47], [3.15, 9.9, 9.38], [6.78, 1.26, 4.0], [4.82, 6.65, 6.63], [10.53, 2.91, 9.25], [8.46, 1.79, 6.74], [10.02, 7.66, 3.88], [7.6, 2.82, 0.69], [0.6, 10.4, 7.38], [5.27, 0.47, 1.02], [4.3, 5.83, 3.52], [0.1, 0.41, 0.11], [10.05, 4.89, 6.27], [3.41, 5.73, 9.63], [2.21, 8.52, 4.26], [5.61, 3.48, 6.24], [2.15, 3.22, 1.21], [6.31, 9.84, 6.96], [2.25, 10.79, 2.34]], "O": [[10.34, 0.74, 5.98], [4.68, 1.98, 7.46], [9.02, 9.6, 0.34], [7.44, 7.37, 0.22], [2.19, 0.16, 4.48], [3.76, 9.25, 2.7], [0.78, 9.05, 2.72], [5.73, 6.08, 8.49], [7.7, 8.73, 8.38], [1.6, 6.51, 10.28], [5.82, 5.32, 5.14], [8.98, 6.03, 4.8], [4.92, 2.23, 4.57], [5.75, 4.65, 2.55], [1.28, 8.98, 8.78], [3.57, 3.85, 10.47], [2.43, 0.56, 7.82], [1.46, 8.79, 6.13], [6.39, 10.32, 2.72], [4.73, 6.87, 0.13], [3.85, 4.6, 6.64], [8.55, 4.07, 2.21], [10.09, 0.54, 8.92], [3.91, 7.4, 4.84], [7.57, 0.19, 5.57], [10.48, 3.48, 4.31], [8.58, 8.27, 2.48], [4.41, 0.95, 9.86], [3.65, 1.64, 1.87], [3.1, 6.83, 7.88], [4.82, 9.14, 8.33], [5.61, 7.46, 2.46], [9.99, 7.0, 0.65], [9.66, 4.67, 9.86], [10.6, 6.73, 7.56], [8.23, 5.51, 7.38], [1.91, 10.25, 0.35], [6.92, 4.51, 10.53], [9.58, 2.07, 0.5], [0.92, 1.71, 2.39], [6.94, 1.05, 10.52], [7.24, 0.59, 8.04], [1.34, 2.13, 10.31], [6.85, 3.17, 8.09], [1.01, 6.67, 3.63], [3.18, 6.96, 1.99], [4.71, 9.27, 0.38], [6.23, 2.14, 2.14], [1.8, 3.87, 8.16], [3.1, 4.1, 3.1], [2.28, 2.65, 5.83], [7.51, 2.99, 5.18], [9.9, 3.11, 7.32], [6.47, 7.98, 5.88], [4.91, 10.25, 5.47], [8.92, 0.85, 3.23], [1.34, 5.1, 5.82], [0.78, 4.75, 1.69], [9.48, 8.74, 5.52]], "Si": [[8.75, 8.03, 0.87], [2.31, 4.09, 6.61], [4.36, 8.03, 1.49]], "Zn": [[8.34, 10.42, 9.37], [9.86, 2.53, 2.56], [9.26, 10.44, 4.76], [10.71, 6.21, 9.42], [9.78, 4.92, 0.97], [6.21, 5.8, 0.99], [1.12, 4.73, 3.73], [8.24, 10.27, 2.09]]}}, "density": {"method": "The volume that VASP's r²SCAN+rVV10 gave after the learned potential's quench.", "known_error": "It was 4% from the measured density (root mean square) in 45 oxide glasses and dense films.", "g_per_cm3": 6.37}, "thermal_conductivity": {"method": "Calculated by the harmonic theory of Allen and Feldman, in r²SCAN+rVV10 without spin, by our plane-wave PAW DFT code. That relaxed the cell's atoms again at its volume, to 0.003 eV/Å, and found its force constants by perturbation theory, at 500 eV and Γ. They were interpolated to 4×4×4 wavevectors, with the long-ranged forces of the Born charges. A mode's diffusivity sums its couplings to the others by the heat flux, and we gave that sum's delta function a Gaussian's standard deviation of 1 meV, which is four spacings of the lower half of the modes. The modes have Bose–Einstein statistics, and the structure is frozen at every temperature. Anharmonicity, the long free paths of sound waves, any electrons' heat and a film's interfaces are left out.", "known_error": "It usually reads low, and it failed its check on films. For about 55 bulk oxide glasses at room temperature, it gave a median 0.8 of the measured value, and 0.65 to 1.1 for eight in ten. About a quarter of those were measured as diffusivities, which we multiplied by our own heat capacities. For 19 oxide and nitride films the median was 0.8 too, but that range was 0.5 to 1.6, and it predicted the changes between one laboratory's films no better than assuming none. In–Zn and In–Ga–Zn oxides read 0.45 to 0.75, and no oxide of Hf or Zr could be checked. Other temperatures are nearly unchecked, and the cold values can be much lower still, as Si₃N₄'s was at 100 K.", "at_300_k_w_per_m_k": 0.784, "along_x_y_and_z_at_300_k_w_per_m_k": [0.783, 0.746, 0.822], "by_temperature_w_per_m_k": {"100 K": 0.441, "150 K": 0.58, "200 K": 0.675, "250 K": 0.74, "300 K": 0.784, "400 K": 0.836, "500 K": 0.864, "600 K": 0.88}}, "dielectric_response": {"method": "Perturbation theory in r²SCAN+rVV10 by our DFT code, on a shifted 2×2×2 mesh, with the ions' part from the harmonic modes at Γ. One soft mode can dominate that part in a cell.", "known_error": "These weren't themselves checked against measurements. In 356 oxide cells both constants were a median 2% above those of a method in VASP, whose static constant erred by about 25% against measured oxides. That one was 1.6 to 1.8 times too high for five of nine films with much La or Zr, and only 0.4 to 0.6 of the four highest measured constants, those of Nb₂O₅, SrTa₂O₆, LaLuO₃ and a bismuth borate.", "electronic_dielectric_constant": 4.27, "static_dielectric_constant": 17.5, "mean_born_charges_e": {"Ga": 2.96, "In": 3.26, "O": -2.1, "Si": 3.38, "Zn": 2.15}}, "run_times": ["r²SCAN+rVV10 relaxation, perturbation theory with a field and Allen–Feldman sums in our DFT code (100 atoms): 615 s on 16 vCPUs (AMD EPYC)."]}